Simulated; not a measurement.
{"formula": "AlHf4N2S", "space_group": "P-6m2", "property": "plasma frequency and Fermi velocity", "method": {"name": "r²SCAN", "program": "The DFT code and BoltzTraP2 26.3.1", "known_error": "In our tests on 28 metals, its plasma frequencies missed the measured ones by 13% in the median and were mostly too high, most of all in the magnets Fe and FeSn, at 1.7 and 2.6 times the measured."}, "notes": ["BoltzTraP2 interpolated the bands from 2320 irreducible k-points. The sums over the Fermi surface are at 300 K, without spin–orbit coupling. The plasma frequency is Drude's, unscreened. All electrons are taken to have one mean free path λ, which isn't calculated. Correlations that make electrons heavier are left out."], "structure": {"cell": {"a": 3.249, "c": 13.114}, "sites": [["Al", "1a", 0, 0, 0], ["Hf", "2g", 0, 0, 0.3615], ["Hf", "2h", "1/3", "2/3", 0.1725], ["N", "2i", "2/3", "1/3", 0.2658], ["S", "1d", "1/3", "2/3", 0.5]], "relaxed_in": "r²SCAN", "starting_structure": "a calculated one from the Open Quantum Materials Database"}, "values": {"plasma_frequency_eV": 4.19, "rms_fermi_velocity_1e5_m_per_s": 5.66, "resistivity_times_mean_free_path_1e-16_ohm_m2": 16.4, "lowest_plasma_frequency_eV": 2.84, "highest_plasma_frequency_eV": 4.72, "resistivity_times_mean_free_path_along_best_axis_1e-16_ohm_m2": 13.2, "resistivity_times_mean_free_path_along_worst_axis_1e-16_ohm_m2": 32.2}, "ground_state": {"method": "r²SCAN", "program": "dft", "energy_above_hull_meV_per_atom": 104, "magnetic_order": "none"}, "notes_on_the_results": {"notes": ["The plasma frequency is 4.72 eV in the ab plane and 2.84 along c, with a root mean square of 4.19. On their own k-mesh, these sums have 0.31 states per eV and atom at the Fermi level.", "The resistivity times λ is 13.2 × 10⁻¹⁶ Ω m² in the ab plane and 32.2 along c, with a harmonic mean of 16.4."]}, "run_times": {"this_property": ["r²SCAN single point with band energies, 2 runs (8 atoms, 432 k-points): 21 s (bands at 72 k-points) and 29 s (bands at 132 k-points) on 4 vCPUs (AMD EPYC).", "r²SCAN single point with band energies, 7 runs (8 atoms, 432 k-points): from 14 s (bands at 320 k-points) to 63 s (bands at 2,320 k-points) on 16 vCPUs (AMD EPYC), summing to 2.8 min.", "BoltzTraP2, band interpolation and Boltzmann transport, 5 runs (8 atoms, 5 bands): from 6 s (132 irreducible k-points) to 44 s (2,320 irreducible k-points) on 4 vCPUs (Intel Xeon), summing to 73 s.", "Together these used 54 vCPU-minutes."]}}